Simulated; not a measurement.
{"subject": "α-Ga₂O₃ with W on 1.56% of the Ga sites (6.5×10²⁰ cm⁻³)", "series": ["Dopants on 1.56% of the Ga sites of α-Ga₂O₃ (6.5×10²⁰ cm⁻³)", "W on Ga in α-Ga₂O₃"], "host": {"name": "α-Ga₂O₃", "space_group": "R-3c", "conventional_vectors_ang": {"a": [4.986, 0.0, 0.0], "b": [-2.493, 4.318, 0.0], "c": [0.0, 0.0, 13.444]}, "about": "Its lattice was relaxed beforehand in our DFT code, with r²SCAN.", "conduction_edge_at": "Γ", "valence_edge_at": "0.45 of the way from Γ to X"}, "cell": {"about": "One neutral dopant in a periodic cell with the undoped lattice, so the dopants form an ordered array, all of them substitutional, with no pairs, clusters or compensating defects. It doesn't show whether so much can be dissolved, or how much of it would be active in a real sample. In particular, one neutral dopant can't form a negative DX centre by taking another's electron.", "formula": "Ga63O96W", "nearest_dopants_apart_ang": 12.4, "vectors_ang": [[9.971, 5.757, 4.481], [-9.971, 5.757, 4.481], [0.0, -11.514, 4.481]]}, "structure": {"method": "r²SCAN in VASP 6.6.1 (our patched build), on a k-mesh of 3×3×3, through Γ, with our own optimiser. PBEsol first relaxed 7 starts with no symmetry in a cell of 80 atoms: the dopant on its site, with its neighbours moved out or in, with a bond broken in either of two ways, and shaken. r²SCAN then relaxed the lowest few there, each with the symmetry that it nearly had, and the best once more with no symmetry and a bond stretched. That search was repeated in a cell of 40 atoms, where free electrons cost more, and its best form, if new, was tried too. The lowest, and up to five others that might be lower at this concentration, were then relaxed in this cell. A form with less symmetry is taken only if it's lower by about 0.03 eV. In r²SCAN, a dopant whose valence differs from the replaced atom's began with a moment, and unless one is given lost it, or was lower without it. A hybrid's own relaxation, which wasn't run, might trap a carrier that this leaves free.", "known_error": "The search can miss a lower form for a dopant with two or more spare electrons. ", "site": "Ga site, beside 6 O", "point_group": "3", "keeps_the_site's_symmetry": true, "dopant's_move_ang": 0.05, "bonds_ang": ["O 2.063", "O 2.063", "O 2.063", "O 2.111", "O 2.111", "O 2.111"], "moment_bohr_magnetons": 2.93, "the_replaced_atom's_bonds_ang": ["O 1.927", "O 1.927", "O 1.927", "O 2.071", "O 2.071", "O 2.071"], "atoms_near_the_dopant_ang": ["W 0.000 0.000 0.000", "O -1.847 0.137 -0.911", "O 1.042 1.531 -0.911", "O 0.804 -1.668 -0.911", "O -0.763 -1.373 1.410", "O -0.808 1.347 1.410", "O 1.571 0.026 1.410", "Ga 0.000 0.000 2.849", "Ga -2.542 1.460 0.534", "Ga 0.007 -2.931 0.534", "Ga 2.535 1.471 0.534", "O -1.513 -2.884 -0.870", "O -1.742 2.752 -0.870", "O 3.254 0.132 -0.870", "Ga -2.510 -1.463 -1.716", "Ga -0.012 2.905 -1.716", "Ga 2.522 -1.442 -1.716", "O 1.740 -0.130 -3.110", "O -0.982 -1.442 -3.110", "O -0.757 1.571 -3.110", "Ga -2.512 -1.453 2.206", "Ga -0.002 2.901 2.206", "Ga 2.514 -1.449 2.206", "Ga 2.494 1.456 -2.302", "Ga 0.014 -2.888 -2.302", "Ga -2.508 1.432 -2.302", "O -3.474 -0.005 1.368", "O 1.733 3.011 1.368", "O 1.742 -3.006 1.368", "Ga 0.000 0.000 -3.928", "O 0.984 -1.441 3.615", "O 0.756 1.573 3.615", "O -1.740 -0.132 3.615"]}, "lattice_strain": {"method": "r²SCAN in VASP 6.6.1 (our patched build): the doped cell's stress, less the undoped cell's and corrected for the plane waves' cutoff and the forces left on its atoms, over the host's stiffness. This is the strain that would free the cell, to first order, averaged over the dopant's orientations. It includes the free carriers' own effect. The bands below are at the undoped lattice, and the gap's further change is the undoped host's under this strain, in r²SCAN.", "known_error": "Against measured lattices, for 17 dopants in Si, Ge, diamond, GaAs, GaSb and two oxides, the median error in the strain over the dopants' density was 0.25 Å³, or 9%, with every sign right, which passed our check. In those oxides, Nb's in SrTiO₃ was 1% too large, and Sn's in In₂O₃ 37% too small. It has no layered host.", "mean_linear_strain_percent": 0.155, "by_axis_percent": {"across c": 0.173, "along c": 0.118}, "linear_strain_over_the_dopants'_density_ang3": 2.39, "gap's_further_change_eV": -0.053}, "bands": {"method": "Each method is a self-consistent run in VASP 6.6.1 (our patched build) on the structure above, with a Gaussian smearing of 0.08 eV and no spin–orbit coupling. Our own script unfolds its orbitals by projecting them on the host's Bloch states. A doped cell's band edge is where most of the weight of the host's edge state has gone, so the dopant's own states may lie in the gap beyond it. Where the dopant splits degenerate states, an edge or valley is the mean of those that fold onto one k-point of the cell. Changes are from the same cell with no dopant, and an edge's own shift is against the mean potential at the cores of the host's atoms beyond the dopant's neighbours. A share on an atom is that of the weight within all the atoms' spheres. Carriers count as free where over half of their orbital (or 35%, if that gives a whole number of them) lies on the host's few states nearest the edge, or nearly all on its nearest dozen, and the edge itself holds some. Two filled orbitals that share one such state evenly count as one. The plane waves reach 430 eV, with the PAW files Ga_d_GW, O_GW and W_sv. The array folds host states near the conduction edge onto each other, and the dopant's self-consistent potential mixes them. The scattering potential is the root-mean-square matrix element between those that first become nearly level, about 1.04 eV from the edge and 0.59 Å⁻¹ apart, times the cell's volume. Where a second band is nearly level at the same wavevector, the mean includes the element with it too, which may be zero by symmetry. In the Born approximation the rate of scattering between them goes as its square. It isn't a mobility, and says nothing of scattering between other states. It's left out where the dopant mixes them strongly with further levels. Levels are from the doped cell's valence edge, and their ranges are over the k-points that were run. The dopant's own are the states with over a quarter of their weight on it, within the energies that were looked at. For these levels, an edge that isn't well defined is taken as the undoped cell's, aligned by the potential at the cores, or, in a cell with no free carriers or partly filled band, as its lowest empty level, if that is higher.", "known_error": "Which of a dopant's carriers are bound, and its own levels, weren't checked against measurements, and one dopant in a cell can't be a mixture of charge states. Mo on 6.25% of In₂O₃'s In sites has no free electrons here in HSE06, though measured Mo-doped films have 2 to 5×10²⁰ cm⁻³. In our tests on F in ZnO and Al in Si, a cutoff of 620 eV with finer grids moved the meta-GGAs' change of gap, Fermi level and mass by at most 1%. For Al in 54 atoms of Si, a finer k-mesh moved HSE06's by 3%, 1% and under 1%. The array's shape matters. For 147 dopants in two shapes of cell, scaled to one concentration, r²SCAN's change of gap differed by a median of 0.012 eV (28% of it), and for one in ten by over 0.04 eV, or more than its own size. ", "r²SCAN, a meta-GGA": {"k_mesh": "3×3×3, through Γ", "spin": "It was started with a moment, and the array's moments are all parallel. An edge's level is the two spins' mean.", "outcome": "It gives no free carriers.", "moment_bohr_magnetons": {"cell": 2.93, "in_the_dopant's_sphere": 2.22, "in_its_neighbours'": 0.13}, "undoped_gap_eV": 3.513, "conduction_edge": {"note": "It isn't well defined, since the dopant spreads its weight over levels that lie well apart.", "split_in_the_majority_spin_between": [{"shift_eV": 0.018, "weight_percent": 77}, {"shift_eV": 0.07, "weight_percent": 22}]}, "valence_edge": {"shift_eV": -0.018, "weight_kept_percent": 98, "on_the_dopant_percent": 0.1, "minority_spin_over_majority_eV": 0.005}, "gap_between_the_cell's_filled_and_empty_bands_at_the_k_points_run_eV": -0.009, "conduction_band_at_the_level_that_one_electron_for_each_dopant_would_reach": {"slope_over_the_undoped_band's": 0.99, "with_only_the_seven_nearest_put_down_to_the_array": 0.99, "with_the_array's_own_slowing": 0.99, "weight_kept_percent": 99, "on_the_dopant_percent": 0.3, "on_the_replaced_atom_when_undoped_percent": 0.8}, "impurity_bands_in_the_gap": [{"spin": "majority", "mean_eV": 3.45, "range_eV": [3.45, 3.45], "filled_percent": 100, "on_the_dopant_percent": 78, "on_its_neighbours_percent": 12, "can_hold_electrons": 2}], "dopant's_own_levels": [{"shell": "d", "lies": "in the gap", "spin": "majority", "mean_eV": 3.49, "range_eV": [3.45, 3.59], "filled_percent": 98, "on_the_dopant_percent": 78}, {"shell": "d", "lies": "in the conduction band", "spin": "minority", "mean_eV": 6.06, "range_eV": [5.91, 6.22], "filled_percent": 0, "on_the_dopant_percent": 60}], "energies_looked_at_eV": [-1.2, 7.1], "notes": ["The cell's own gap is negative, as its filled and empty bands overlap."]}, "TASK, a meta-GGA made for band gaps": {"k_mesh": "3×3×3, through Γ", "spin": "It was started with a moment, and the array's moments are all parallel. An edge's level is the two spins' mean.", "outcome": "It gives no free carriers.", "moment_bohr_magnetons": {"cell": 3.0, "in_the_dopant's_sphere": 2.39, "in_its_neighbours'": 0.01}, "undoped_gap_eV": 4.573, "gap_change_eV": 0.057, "conduction_edge": {"shift_eV": 0.042, "weight_kept_percent": 99, "on_the_dopant_percent": 0.3, "minority_spin_over_majority_eV": 0.027}, "valence_edge": {"shift_eV": -0.015, "weight_kept_percent": 98, "on_the_dopant_percent": 0.1, "minority_spin_over_majority_eV": 0.004}, "gap_between_the_cell's_filled_and_empty_bands_at_the_k_points_run_eV": 0.75, "conduction_band_at_the_level_that_one_electron_for_each_dopant_would_reach": {"slope_over_the_undoped_band's": 0.99, "with_only_the_seven_nearest_put_down_to_the_array": 0.99, "with_the_array's_own_slowing": 0.99, "weight_kept_percent": 99, "on_the_dopant_percent": 0.3, "on_the_replaced_atom_when_undoped_percent": 0.9}, "scattering_potential_for_electrons_eV_ang3": 34.0, "impurity_bands_in_the_gap": [{"spin": "majority", "mean_eV": 3.8, "range_eV": [3.77, 3.87], "filled_percent": 100, "on_the_dopant_percent": 79, "on_its_neighbours_percent": 13, "can_hold_electrons": 3}], "dopant's_own_levels": [{"shell": "d", "lies": "in the gap", "spin": "majority", "mean_eV": 3.8, "range_eV": [3.77, 3.87], "filled_percent": 100, "on_the_dopant_percent": 79}, {"shell": "d", "lies": "in the conduction band", "spin": "minority", "mean_eV": 7.24, "range_eV": [7.09, 7.51], "filled_percent": 0, "on_the_dopant_percent": 55}], "energies_looked_at_eV": [-1.2, 8.1], "notes": ["The cell's own gap is narrower than that between these edges, since other states lie between them."]}, "LAK, a meta-GGA made for gaps and bonding": {"k_mesh": "3×3×3, through Γ", "spin": "It was started with a moment, and the array's moments are all parallel. An edge's level is the two spins' mean.", "outcome": "It gives no free carriers.", "moment_bohr_magnetons": {"cell": 3.0, "in_the_dopant's_sphere": 2.3, "in_its_neighbours'": 0.14}, "undoped_gap_eV": 3.834, "gap_change_eV": 0.06, "conduction_edge": {"shift_eV": 0.044, "weight_kept_percent": 98, "on_the_dopant_percent": 0.9, "minority_spin_over_majority_eV": 0.018}, "valence_edge": {"shift_eV": -0.017, "weight_kept_percent": 98, "on_the_dopant_percent": 0.1, "minority_spin_over_majority_eV": 0.005}, "gap_between_the_cell's_filled_and_empty_bands_at_the_k_points_run_eV": 0.223, "conduction_band_at_the_level_that_one_electron_for_each_dopant_would_reach": {"slope_over_the_undoped_band's": 0.99, "with_only_the_seven_nearest_put_down_to_the_array": 0.99, "with_the_array's_own_slowing": 0.99, "weight_kept_percent": 99, "on_the_dopant_percent": 0.3, "on_the_replaced_atom_when_undoped_percent": 0.9}, "scattering_potential_for_electrons_eV_ang3": 30.0, "impurity_bands_in_the_gap": [{"spin": "majority", "mean_eV": 3.58, "range_eV": [3.54, 3.66], "filled_percent": 100, "on_the_dopant_percent": 79, "on_its_neighbours_percent": 12, "can_hold_electrons": 3}], "dopant's_own_levels": [{"shell": "d", "lies": "in the gap", "spin": "majority", "mean_eV": 3.58, "range_eV": [3.54, 3.66], "filled_percent": 100, "on_the_dopant_percent": 79}, {"shell": "d", "lies": "in the conduction band", "spin": "minority", "mean_eV": 6.73, "range_eV": [6.54, 6.95], "filled_percent": 0, "on_the_dopant_percent": 55}], "energies_looked_at_eV": [-1.2, 7.4], "notes": ["The cell's own gap is narrower than that between these edges, since other states lie between them."]}, "no_result": {"HSE06": "It wasn't run in this cell."}, "agreement": "The methods agree on the number of free carriers. At the undoped lattice the gap widens in TASK and LAK."}, "run_times": ["PBEsol relaxation of a doped cell in VASP, 7 runs (80 atoms): 338 to 1,974 s each on 16 vCPUs (AMD EPYC, Intel Xeon).", "r²SCAN relaxation of a doped cell in VASP, 8 runs (40 to 160 atoms): 983 to 12,563 s each on 32 vCPUs (AMD EPYC, Intel Xeon).", "PBEsol relaxation of a doped cell in VASP, 7 runs (40 atoms): 111 to 797 s each on 8 vCPUs (AMD EPYC, Intel Xeon).", "r²SCAN bands of the doped cell in VASP (160 atoms): 4,066 s on 32 vCPUs (AMD EPYC).", "r²SCAN bands of the undoped cell in VASP (160 atoms): 2,200 s on 32 vCPUs (AMD EPYC).", "TASK bands of the doped cell in VASP (160 atoms): 5,195 s on 32 vCPUs (Intel Xeon).", "TASK bands of the undoped cell in VASP (160 atoms): 2,181 s on 32 vCPUs (AMD EPYC).", "LAK bands of the doped cell in VASP (160 atoms): 4,830 s on 32 vCPUs (AMD EPYC).", "LAK bands of the undoped cell in VASP (160 atoms): 1,767 s on 32 vCPUs (AMD EPYC).", "r²SCAN stress of the doped cell in VASP (160 atoms): 14,637 s on 32 vCPUs (Intel Xeon).", "r²SCAN stress of the undoped cell in VASP (160 atoms): 3,319 s on 32 vCPUs (AMD EPYC)."]}